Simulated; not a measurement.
{"formula": "Hf3Fe8Zn", "space_group": "R3m", "property": "magnetic ground state among collinear orders", "method": {"name": "r²SCAN", "program": "dft", "known_error": "On metals of V to Ni other than oxides and halides in our tests, it told rightly whether a magnet has a net moment or is an antiferromagnet in 82 of 96, made strong magnets' net moments 14% too large on average, and gave moments to 13 of 22 that have no magnetic order. Its competing phases and elements may have used any of our builds. Put on one zero, their energies agreed within 0.13 meV per atom in nine of ten, but about one magnetic run in fifty ended in another state."}, "notes": ["The moments are spins alone, and a site's is that within a sphere whose radius is about 0.4 of its atom's shortest bond.", "A label such as Hf1 counts that element's sites, in the structure's order.", "The values with spin–orbit coupling rest on a further run, with no atom moved and the spins started along c. All the others leave it out.", "Moments that are too large can reverse the polarisation's sign, as they do in iron.", "r²SCAN puts the magnetic metals Cr, Fe and Co too low in energy beside many of their compounds, so one that has been made can seem unstable, most of all where that element is among its competing phases.", "In our tests r²SCAN made most magnetic metals' net moments too large, a few by over half. A weak moment can be several times too large, and even a large one may not be real."], "caution": "Some of these results are doubtful; see the notes after them.", "values": {"magnetic_order": "ferrimagnetic", "kind_of_order_is_decided_in_this_method": true, "net_moment_μB_per_formula_unit": 15.42, "magnetisation_T": 1.07, "site_moments_μB": {"Hf1": -0.56, "Hf2": -0.57, "Hf3": -0.52, "Fe1": 2.44, "Fe2": 2.44, "Fe3": 2.43, "Fe4": 2.42, "Zn": -0.11}, "spin_polarisation_at_fermi_level_percent": -38, "with_spin_orbit": {"sizes_of_spin_moments_μB": {"Hf": 0.54, "Fe": 2.44}, "net_spin_moment_μB_per_formula_unit": 15.57}, "without_it_on_the_same_k_points": {"sizes_of_spin_moments_μB": {"Hf": 0.55, "Fe": 2.44}, "net_spin_moment_μB_per_formula_unit": 15.55}, "list_of_orders": [{"order": "parallel spins on Fe1, Fe2, Fe3 and Fe4 with Hf1, Hf2 and Hf3 opposed", "energy_meV_per_magnetic_atom": 0}, {"order": "spins opposed in all of the Fe1–Fe4 pairs at 2.45 Å, none of the Fe1–Fe3 pairs at 2.45 Å, none of the Fe2–Fe3 pairs at 2.46 Å and none of the Fe2–Fe4 pairs at 2.47 Å", "energy_meV_per_magnetic_atom": 27}, {"order": "spins opposed in none of the Fe1–Fe4 pairs at 2.45 Å, all of the Fe1–Fe3 pairs at 2.45 Å, none of the Fe2–Fe3 pairs at 2.46 Å and none of the Fe2–Fe4 pairs at 2.47 Å", "energy_meV_per_magnetic_atom": 61}]}, "structure": {"cell": {"a": 4.917, "c": 24.064}, "sites": [["Hf", "3a", 0, 0, 0], ["Hf", "3a", 0, 0, 0.1276], ["Hf", "3a", 0, 0, 0.5072], ["Fe", "3a", 0, 0, 0.3152], ["Fe", "3a", 0, 0, 0.815], ["Fe", "9b", 0.1661, 0.8339, 0.3983], ["Fe", "9b", 0.1674, 0.8326, 0.8989], ["Zn", "3a", 0, 0, 0.6297]], "relaxed_in": "r²SCAN", "starting_structure": "a calculated one from the Alexandria database"}, "ground_state": {"method": "r²SCAN", "program": "dft", "energy_above_hull_meV_per_atom": 42}, "notes_on_the_results": {"notes": ["By their coarse meshes of k-points, the list's energies can be several meV off.", "The polarisation is averaged over about 0.1 eV, and is negative since it favours the minority spin.", "This is the lowest state found from 22 collinear starts. The list's distances and energies, per Fe, are from rougher runs with fewer k-points, on the structure relaxed from parallel spins. With the two compared states relaxed and with the full k-points, the best other state whose large spins aren't parallel lies 25 meV per Fe higher. The best other state turns over less often than the simplest orders do, as with two layers up and two down, or unevenly, as with one spin in four. Against parallel spins, the lowest of the simplest lies at +96 meV per Fe with the full k-points. The list leaves out further states, from +81 up."]}}